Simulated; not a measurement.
{"formula": "LaAuO", "space_group": "P4/nmm", "property": "point defect", "of": {"defect": "O vacancy"}, "method": {"name": "HSE06 supercell at one k-point, with the atoms held where r²SCAN left them after a search in PBEsol, and corrected for its size", "program": "VASP 6.6.1, with our DFT code for the band gap and the permittivities, and pydefect 0.10.1 for the correction", "known_error": "Seven anion vacancies' levels were 0.5 eV from measured ones on average."}, "notes": ["Charges from +2 to −2 were calculated, in a supercell of 48 atoms whose images lie 11.1 Å apart. There, at one mean-value k-point, away from Γ, VASP relaxed eight defect structures with PBEsol, and then, with r²SCAN, the best at each charge that the defect held. A relaxation stops, often at its first step in the second functional, once it is predicted to gain under 4 meV more in the first or 8 meV in the second, and that gain is counted. One that runs out of steps may have up to 50 meV left. The size correction (after Kumagai and Oba) uses a static permittivity of 19 to 27 by axis.", "A shallow level's depth isn't the hybrid's own, since the model takes its mass and permittivity from the study in r²SCAN."], "caution": "Some of these results are doubtful; see the notes after them.", "values": {"host_band_gap_eV": 0.38, "stable_charges": [2, 1, 0], "transition_levels": [{"charges": "+2/+1", "above_valence_band_eV": 0.34, "below_conduction_band_eV": 0.04, "kind": "shallow donor"}, {"charges": "+1/0", "above_valence_band_eV": 0.38, "below_conduction_band_eV": 0.0, "kind": "shallow donor"}]}, "structure": {"origin_choice": 2, "cell": {"a": 4.05, "c": 7.562}, "sites": [["La", "2c", 0.25, 0.25, 0.1633], ["Au", "2c", 0.25, 0.25, 0.587], ["O", "2a", 0.75, 0.25, 0]], "relaxed_in": "r²SCAN", "starting_structure": "a calculated one, made by putting other elements into a structure from the Materials Project or the Crystallography Open Database and relaxing it with the learned potential PET-OMat"}, "ground_state": {"method": "r²SCAN", "program": "our DFT code", "energy_above_hull_meV_per_atom": 0, "magnetic_order": "none"}, "notes_on_the_results": {"notes": ["The perfect crystal gains by a distortion that a defect or a carrier set off in another calculation, so it is probably unstable at 0 K, and these numbers are for the undistorted form.", "VASP then ran HSE06 on two of the defect's structures and on the perfect cell, with the atoms held. Those are the states that were stable in r²SCAN or might become so, and the hybrid hasn't tested any other charge. The valence-band top is the perfect cell's highest level, moved by r²SCAN's step from its k-point to the true top, and the gap of 0.4 eV is HSE06's by our DFT code. These values leave out spin–orbit coupling, which narrows the ground state's gap by 0.04 eV.", "As the Fermi level rises through the gap, the defect's charge goes from +2 to +1, then 0. (+2/+1) is shallow: no deeper state of its electron was found, and a hydrogen-like model with a calculated band mass of 0.38 free-electron masses binds it by roughly 0.036 eV. (+1/0) is shallow: no deeper state of its electron was found, and a hydrogen-like model with a calculated band mass of 0.38 free-electron masses binds it by under 0.01 eV. No negative state was found to be stable in the gap.", "Counting from the valence-band top, the study from r²SCAN's energies, in the same gap, has (+2/+1) shallow, about 0.036 eV from the conduction-band bottom by a hydrogen-like model; (+1/0) shallow, under 0.01 eV from the conduction-band bottom by a hydrogen-like model.", "At a charge of +2, its 4 nearest La (at first 2.37 Å away) move about 0.25 Å outwards, and its 4 nearest O (at first 2.86 Å away) move about 0.2 Å inwards.", "In HSE06 some of the charge is in a band at a charge of +1, so that state is left out.", "Much of the conduction-band bottom lies on La, whose 4f levels r²SCAN misplaces, so the defect's levels are less sure than usual. No search was made for a distortion that traps its electron on the host's atoms, and one so light is taken to stay free.", "These further numbers aren't settled. A state at a charge of +1 isn't counted, since some of the charge is in a band. If it is counted, then by HSE06's own states, at +2 and +1, (+2/+1) lies 0.26 eV inside the conduction band. The energy of so spread an electron depends on the cell. At its one k-point, the perfect crystal's lowest empty level lies 0.65 eV above the conduction-band bottom, and the electron gains up to 0.13 eV by exchange with itself.", "The remaining notes are on the crystal's structure and ground state.", "In r²SCAN, a gap as narrow as this crystal's is often half the real one, or less."]}, "run_times": {"this_property": ["Our DFT code, r²SCAN single point (6 atoms, 64 k-points): 5 s on 4 vCPUs (Intel Xeon 6975P-C).", "Our DFT code, HSE06 single point with band energies (6 atoms, 128 k-points, bands at 3 k-points): 47 s on 16 vCPUs (AMD EPYC).", "Our DFT code, r²SCAN single point with band energies (6 atoms, 144 k-points, bands at 4 k-points): 7 s on 4 vCPUs (AMD EPYC).", "Our DFT code, r²SCAN DFPT Γ-point phonons, permittivity and Born charges with their ground state (6 atoms, 192 k-points, 1,183-point k-mesh for the density and further k-points of its own for the field's response): 78 s on 4 vCPUs (Intel Xeon 6975P-C).", "pydefect, finite-size charge corrections, 9 runs: 2 to 3 s each on 4 vCPUs (AMD EPYC), summing to 22 s.", "Its runs, timed or not, include those on the perfect crystal, and the semilocal search for the defect's structures."]}}